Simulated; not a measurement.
{"formula": "La4Zr3O12", "space_group": "P1", "property": "point defect", "of": {"defect": "Al on Zr's site", "site": ["Zr", "1a", 0.7177, 0.4068, 0.8758]}, "method": {"name": "HSE06 supercell at one k-point, with the atoms held where r²SCAN left them after a search in PBEsol, and corrected for its size", "program": "VASP 6.6.1, with our DFT code for the band gap and the permittivities, and pydefect 0.10.1 for the correction"}, "notes": ["This Al has no valence electron left to give once the defect's charge is −1, so at +1 and +3 the further holes are on the host's atoms. Only the nearest neighbours are listed, so longer bonds may be left out.", "The remaining notes are on the crystal's structure and ground state.", "The gap in r²SCAN is typically 20 to 30% too narrow, by our tests."], "caution": "Some of these results are doubtful; see the notes after them.", "values": {"host_band_gap_eV": 5.47, "stable_charges": null, "transition_levels": [{"charges": "+3/+1", "above_valence_band_eV": null, "below_conduction_band_eV": null}, {"charges": "+1/-1", "above_valence_band_eV": null, "below_conduction_band_eV": null}]}, "structure": {"cell": {"a": 6.622, "b": 6.635, "c": 6.638, "alpha": 98.03, "beta": 98.81, "gamma": 100.44}, "sites": [["La", "1a", 0, 0, 0], ["La", "1a", 0.0981, 0.2662, 0.5671], ["La", "1a", 0.4024, 0.788, 0.7201], ["La", "1a", 0.5629, 0.0938, 0.2636], ["Zr", "1a", 0.3245, 0.5352, 0.1561], ["Zr", "1a", 0.7177, 0.4068, 0.8758], ["Zr", "1a", 0.8445, 0.7008, 0.4631], ["O", "1a", 0.023, 0.3791, 0.9584], ["O", "1a", 0.1016, 0.9446, 0.6737], ["O", "1a", 0.1052, 0.5824, 0.4159], ["O", "1a", 0.275, 0.2513, 0.2676], ["O", "1a", 0.2855, 0.81, 0.0546], ["O", "1a", 0.3974, 0.4544, 0.8392], ["O", "1a", 0.5244, 0.7588, 0.4076], ["O", "1a", 0.6384, 0.0971, 0.9184], ["O", "1a", 0.663, 0.4872, 0.1846], ["O", "1a", 0.7522, 0.3183, 0.5696], ["O", "1a", 0.7701, 0.6994, 0.7692], ["O", "1a", 0.8801, 0.9529, 0.3097]], "relaxed_in": "r²SCAN", "starting_structure": "a guess, made by putting other elements into another crystal's structure, and relaxing or resizing it with learned potentials"}, "ground_state": {"method": "r²SCAN", "program": "our DFT code", "energy_above_hull_meV_per_atom": 65, "magnetic_order": "none"}, "notes_on_the_results": {"notes": ["Charges from +3 to −1 were calculated, in a supercell of 57 atoms whose images lie 9.5 Å apart. There, at one mean-value k-point, away from Γ, VASP relaxed 18 defect structures with PBEsol, and then, with r²SCAN, the best at each charge that the defect held. A relaxation stops, often at its first step in the second functional, once it is predicted to gain under 4 meV more in the first or 8 meV in the second, and that gain is counted. One that runs out of steps may have up to 50 meV left. The size correction (after Kumagai and Oba) uses a static permittivity of 22 to 30 by axis. Of three sites it is on the one that is lowest at a charge of −1, by 0.05 and 0.36 eV in PBEsol. Its other charges were started only there, and on another site its levels may differ.", "VASP then ran HSE06 on five of the defect's structures and on the perfect cell, with the atoms held. Those are the states that were stable in r²SCAN or might become so, and the hybrid hasn't tested any other charge. The valence-band top is the perfect cell's highest level, moved by r²SCAN's step from its k-point to the true top, and the gap of 5.5 eV is HSE06's by our DFT code.", "The study in r²SCAN has these doubts. At a charge of +2, but for the move of the valence-band top to HSE06's, holes are bound hardly more deeply than in the perfect crystal, if at all, and may lie on the host. So that charge isn't counted. The closed shell at a charge of +1 came out unstable beside a stable open one, from whose structure it wasn't started. So a lower form or spin of it may have been missed, and its energy and levels aren't settled. Whether a charge more positive than +1 is stable isn't known, since that turns on an energy that this method can't give. The hybrid ran only on its structures, so a level beside a charge of +2 and +1 isn't settled here either.", "As the Fermi level rises through the gap, the defect's charge seems to go from +3 to +1, then −1. (+3/+1) isn't settled, and came out 1.39 eV above the valence-band top and 4.08 eV below the conduction-band bottom. It takes more than one electron at once, but there the charge +2 lies 0.00 eV higher, so near that a negative U isn't shown. (+1/−1) isn't settled, and came out 1.40 eV above the valence-band top and 4.07 eV below the conduction-band bottom. It takes more than one electron at once, but there the charge 0 lies 0.09 eV higher, so near that a negative U isn't shown.", "Counting from the valence-band top, the study from r²SCAN's energies, in the same gap, has (+3/+2) at 1.14 eV; (+2/0) at 1.34 eV; (0/−1) at 1.37 eV. Not all of that study's levels are settled.", "At a charge of −1, it has 6 O at 1.90 to 2.16 Å, where Zr had 6 O at 2.06 to 2.18 Å. At a charge of +1, it has 6 O at 1.84 to 2.11 Å, where Zr had 6 O at 2.06 to 2.18 Å, and lies 0.4 Å off the site, and one O atom has moved 1.0 Å off its site, and two O have formed a bond of 1.53 Å. At a charge of +3, it has 6 O at 1.84 to 2.08 Å, where Zr had 6 O at 2.06 to 2.18 Å, and lies 0.3 Å off the site, and 2 O atoms have moved 0.8 to 1.0 Å off their sites, and two O have formed a bond of 1.51 Å.", "At a charge of +3, HSE06 leaves a force of 1.0 eV/Å, net of any in the perfect cell, on an atom, so that state might gain up to some tenths of an eV by relaxing.", "Much of the conduction-band bottom lies on La, whose 4f levels r²SCAN misplaces, so the defect's levels are less sure than usual.", "HSE06 often makes so wide a gap too narrow, by a few tenths of an eV or, in the widest, by over 2 eV, so levels may lie further from one edge or both than is given, and one just inside the true gap may be missed.", "The remaining notes are on the crystal's structure and ground state.", "Another structure of this formula, one built by analogy with a form of Y₄Zr₃O₁₂, in space group P-1, lies 24 meV per atom below the crystal."], "on_the_method": {"known_error": "Only two deep acceptors' levels were checked, which were 0.06 and 0.13 eV deeper than measured."}}, "run_times": {"this_property": ["Our DFT code, r²SCAN single point (19 atoms, 36 k-points): 22 s on 4 vCPUs (AMD EPYC).", "Our DFT code, HSE06 single point with band energies (19 atoms, 3×3×3 k-mesh, bands at 6 k-points): 2.9 min on 16 vCPUs (AMD EPYC).", "Our DFT code, r²SCAN single point with band energies (19 atoms, 75 k-points, bands at 4 k-points): 12 s on 16 vCPUs (AMD EPYC).", "Our DFT code, r²SCAN DFPT Γ-point phonons, permittivity and Born charges with their ground state (19 atoms, 36 k-points, further k-points of its own for the field's response): 81 s on 16 vCPUs (AMD EPYC).", "pydefect, finite-size charge corrections, 23 runs: 2 to 3 s each on 4 vCPUs, summing to 60 s.", "Its runs, timed or not, include those on the perfect crystal, and the semilocal search for the defect's structures."]}}